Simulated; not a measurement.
{"formula": "Sc5Zr3", "space_group": "Pmm2", "property": "electric field gradients and quadrupole couplings", "method": {"name": "r²SCAN", "program": "dft", "known_error": "In our tests on 74 crystals, none a known magnet or with a U, 83 quadrupole couplings lay typically 10% from the measured ones, but small ones can be far off, and in four salts with nearly degenerate d orbitals Fe's Mössbauer splittings were mostly 1.6 to 3 times too large."}, "notes": ["The gradients are for atoms at rest. Vzz is the tensor's principal value of largest size. A coupling is the size of eQVzz/h, for the isotope's tabulated quadrupole moment Q (Stone, IAEA, INDC(NDS)-0833, 2021). A site's number counts its element's sites in the structure's order.", "The gradients are those of the magnetic state, whose order, uneven filling of the orbitals or slight distortion can give a site a gradient or an asymmetry that the structure's symmetry forbids. Where it makes a site's atoms differ, the largest is given. An NQR line leaves out the hyperfine field of that order, which would split it.", "The remaining notes are on the crystal's structure and ground state.", "r²SCAN can give a metal moments that are too large, or that the real one lacks, and can choose the wrong order."], "caution": "Some of these results are doubtful; see the notes after them.", "values": {"sites": {"Sc1": {"Vzz_1e21_V_per_m2": -1.96, "asymmetry": 0.28, "Vzz_axis": "along c", "isotope": "45Sc", "quadrupole_coupling_size_MHz": 10.4, "highest_NQR_line_MHz": 2.21}, "Sc2": {"Vzz_1e21_V_per_m2": -1.19, "asymmetry": 0.06, "Vzz_axis": "along a (towards a neighbouring Sc)", "isotope": "45Sc", "quadrupole_coupling_size_MHz": 6.34, "highest_NQR_line_MHz": 1.36}, "Sc3": {"Vzz_1e21_V_per_m2": -2.07, "asymmetry": 0.98, "isotope": "45Sc", "quadrupole_coupling_size_MHz": 11.0, "highest_NQR_line_MHz": 2.12}, "Sc4": {"Vzz_1e21_V_per_m2": -0.34, "asymmetry": 0.1, "Vzz_axis": "along b", "isotope": "45Sc", "quadrupole_coupling_size_MHz": 1.79, "highest_NQR_line_MHz": 0.383}, "Sc5": {"Vzz_1e21_V_per_m2": 2.15, "asymmetry": 0.11, "Vzz_axis": "along b", "isotope": "45Sc", "quadrupole_coupling_size_MHz": 11.4, "highest_NQR_line_MHz": 2.45}, "Zr1": {"Vzz_1e21_V_per_m2": -4.12, "asymmetry": 0.76, "isotope": "91Zr", "quadrupole_coupling_size_MHz": 17.5, "highest_NQR_line_MHz": 4.83}, "Zr2": {"Vzz_1e21_V_per_m2": -3.82, "asymmetry": 0.64, "isotope": "91Zr", "quadrupole_coupling_size_MHz": 16.3, "highest_NQR_line_MHz": 4.56}, "Zr3": {"Vzz_1e21_V_per_m2": 5.53, "asymmetry": 0.02, "isotope": "91Zr", "quadrupole_coupling_size_MHz": 23.5, "highest_NQR_line_MHz": 7.06}}}, "structure": {"cell": {"a": 3.263, "b": 5.203, "c": 11.42}, "sites": [["Sc", "1a", 0, 0, 0], ["Sc", "1a", 0, 0, 0.4879], ["Sc", "1b", 0, 0.5, 0.6529], ["Sc", "1c", 0.5, 0, 0.743], ["Sc", "1d", 0.5, 0.5, 0.9096], ["Zr", "1b", 0, 0.5, 0.1617], ["Zr", "1c", 0.5, 0, 0.2401], ["Zr", "1d", 0.5, 0.5, 0.4044]], "relaxed_in": "r²SCAN", "starting_structure": "a calculated one from the Alexandria database"}, "ground_state": {"method": "r²SCAN", "program": "dft", "energy_above_hull_meV_per_atom": 17, "magnetic_order": "antiferromagnetic"}, "notes_on_the_results": {"notes": ["At Zr1, Zr2 and Zr3, a coarser mesh of k-points may change the gradient by up to a quarter, or by 0.04 × 10²¹ V/m² where it is small.", "Where the asymmetry is near 1, Vzz's sign and axis say little."]}, "run_times": {"this_property": ["r²SCAN single point with electric field gradients, 2 runs (16 atoms, spin-polarised): 1.8 min (264 k-points) and 2.3 min (480 k-points) on 16 vCPUs (AMD EPYC)."]}}